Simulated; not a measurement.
{"material": "GaN with Sc on 33.3% of the cation sites, as a (0001) film at -2% biaxial strain", "series": ["GaN with n Sc on cation sites, in a cell of 48 formula units, as a film at -2% strain: the number n changes", "GaN with 16 Sc on cation sites, in a cell of 48 formula units, as a film: the strain changes", "GaN with 16 X on cation sites, in a cell of 48 formula units, as a film at -2% strain: the element X changes"], "method": "Plane-wave PAW DFT in our DFT code, with static nuclei, in a neutral periodic cell of 48 formula units, Ga32Sc16N48. Structures were searched with the learned potential PET-MAD, which also proposed the steps, and relaxed on r²SCAN+rVV10's forces at the k-point (¼, ¼, ¼). Values in r²SCAN, PBEsol and LDA are each relaxed again in that functional, on its own lattice, and HSE06's are single points on the r²SCAN+rVV10 structures. Energies, gaps and charges are taken on four k-points that include Γ, after a search for lower electronic states, which also tries spin in the main method, and in the others if the gap is narrow. A gap is between the last filled and the first empty level there, a defect's included. The smooth cutoff is centred at 570 eV, or 510 eV in HSE06. The film is a bulk cell with no surfaces, whose plane is held at this strain from the same composition's stress-free wurtzite phase (positive is tensile). Its height is free. The cations are in one fixed quasi-random arrangement. Coordinations are Hoppe's effective ones, with their weighted bond lengths. The dopants' and vacancies' sites aren't searched again in the reversed state, so it can differ in energy. Uniform reversal is a climbing elastic band on which the columns of atoms along c are held in step. The atoms are otherwise free. A barrier is its top over the starting state. That top wasn't tested for a second unstable direction, so a lower way may lie beside it. The polarisation is half the charge that a reversal moves along c, by Berry phases. Those phases, and the images' and the reversed state's energies, are at (¼, ¼, ¼). The steepest slope is the field along c at which the band's own path would run downhill throughout. Nothing is relaxed in a field, so it only estimates the intrinsic coercive field. Real films switch by nuclei and moving walls, at lower fields. The free path holds no atoms, and its barrier depends on the cell's size. It was searched with PET-MAD, on which its way between the saddles rests. The other methods have only the saddle that is highest in the main one.", "known_errors": ["The checks against measurements give mean differences, for r²SCAN+rVV10 unless another method is named. Our marks were set beforehand. A value's is in brackets, and changes between compositions or stresses have to be within 50% of their size, with 80% going the right way.", "The polarisation, against the remanent one of AlScN, AlBN, AlYN, AlGdN, GaScN and ZnMgO films: 7% off on 15 values (mark 10%); the changes are 37% off; 6 of 6 go the right way. This met our marks.", "The steepest slope of a uniform reversal's energy against its polarisation, in stress-free cells, against alloy films' coercive fields: 4.0 times as large on 9 values (mark 50%). This missed our marks. In clamped AlScN it's 6 times. Films switch by nuclei and moving walls.", "That slope's relative changes, against those of coercive fields: the changes are 39% off; 12 of 14 go the right way. This met our marks.", "Barriers have no measured values. Other dopants weren't checked, nor the effects of vacancies.", "VASP's r²SCAN+rVV10 differs by 1% on 6 barriers (of 228 meV per formula unit on average).", "In undoped crystals, on 24 barriers (of 409 meV per formula unit on average), the differences from the RPA are 3% for r²SCAN+rVV10, 4% for r²SCAN, 8% for PBEsol, 4% for LDA and 2% for HSE06.", "The free path is searched twice, the second time harder, and the lower sound one is kept. ", "Our DFT code warns that the Berry phases' mesh is coarse, but 2×2×4 k-points changed 7 polarisations by 0.2% at most.", "Another quasi-random arrangement of the dopants changed 12 uniform barriers by 4% on average, and 19 meV per formula unit at most."], "starting_state": {"r²SCAN+rVV10": {"a_A": 3.233, "c_A": 5.296, "c_over_a": 1.638, "mean_u": 0.3776, "least_and_most_buckling_of_a_column_A": [0.53, 0.71], "volume_per_cation_site_A3": 23.97, "by_element": {"Ga": {"coordination": 4.0, "bond_A": 1.945, "bader_charge_e": 1.65}, "Sc": {"coordination": 4.0, "bond_A": 2.06, "bader_charge_e": 1.88}, "N": {"coordination": 3.9, "bond_A": 1.976, "bader_charge_e": -1.73}}, "mean_stress_in_the_plane_GPa": -6.3}, "gap_eV": {"r²SCAN+rVV10": 3.12, "HSE06": 3.96}}, "uniform_reversal": {"by the layered hexagonal structure": {"motion": "Each buckled layer flattens, and buckles the other way.", "barrier_meV_per_formula_unit": {"r²SCAN+rVV10": 447.8, "r²SCAN": 444.1, "PBEsol": 425.0, "LDA": 442.7, "HSE06": 450.7}, "polarisation_uC_per_cm2": {"r²SCAN+rVV10": 126.7, "r²SCAN": 126.4, "PBEsol": 126.9, "LDA": 129.2}, "steepest_slope_as_a_field_there_and_back_MV_per_cm": {"r²SCAN+rVV10": [33.7, 33.8], "r²SCAN": [33.8, 33.7], "PBEsol": [31.7, 31.8], "LDA": [33.1, 33.1]}, "reversed_state's_energy_meV_per_formula_unit": {"r²SCAN+rVV10": 0.7, "r²SCAN": 0.7, "PBEsol": 0.6, "LDA": 0.6}, "r²SCAN+rVV10": {"anions'_mean_travel_against_the_cations_A": 1.297, "effective_charge_of_an_anion_over_that_travel_e": -2.92, "images": {"charge_switched_uC_per_cm2": [0.0, 2.9, 9.6, 26.0, 53.1, 87.3, 127.1, 166.8, 201.6, 228.4, 244.6, 250.8, 253.4], "energy_meV_per_formula_unit": [0.0, 7.3, 32.1, 97.1, 230.0, 379.2, 447.8, 379.1, 227.2, 95.4, 30.9, 7.6, 0.7], "largest_force_left_eV_per_A": 0.04}}, "top": {"r²SCAN+rVV10": {"a_A": 3.233, "c_A": 5.056, "c_over_a": 1.564, "mean_u": 0.5004, "least_and_most_buckling_of_a_column_A": [-0.01, 0.0], "volume_per_cation_site_A3": 22.88, "by_element": {"Ga": {"coordination": 3.1, "bond_A": 1.83, "bader_charge_e": 1.67}, "Sc": {"coordination": 3.8, "bond_A": 2.012, "bader_charge_e": 1.87}, "N": {"coordination": 3.1, "bond_A": 1.874, "bader_charge_e": -1.74}}, "mean_stress_in_the_plane_GPa": -30.2}, "gap_eV": {"r²SCAN+rVV10": 2.72, "HSE06": 3.46}}}}, "lowest_free_path_found": {"search": "PET-MAD relaxed 10 paths, towards 1 reversed state. The one that was kept, by its r²SCAN+rVV10 top, began as the route by the layered hexagonal structure, taken by single columns. It has 21 high summits in PET-MAD, of which r²SCAN+rVV10 refined 1.", "barrier_meV_per_formula_unit": {"r²SCAN+rVV10": 93.1, "r²SCAN": 87.2, "PBEsol": 86.6, "LDA": 92.4, "HSE06": 84.1}, "r²SCAN+rVV10": {"barrier_eV_per_cell": 4.47, "barrier_over_the_lowest_uniform_one": 0.21, "columns_at_the_top": {"under a fifth of the way": 8, "on their way": 1, "over four fifths of the way": 15}}, "top": {"r²SCAN+rVV10": {"a_A": 3.233, "c_A": 5.41, "c_over_a": 1.673, "mean_u": 0.5377, "least_and_most_buckling_of_a_column_A": [-0.77, 0.73], "volume_per_cation_site_A3": 24.49, "by_element": {"Ga": {"coordination": 3.9, "bond_A": 1.935, "bader_charge_e": 1.65}, "Sc": {"coordination": 4.0, "bond_A": 2.06, "bader_charge_e": 1.88}, "N": {"coordination": 3.8, "bond_A": 1.968, "bader_charge_e": -1.73}}, "mean_stress_in_the_plane_GPa": -7.0}, "gap_eV": {"r²SCAN+rVV10": 2.65, "HSE06": 3.46}}}, "changes": {"from": "GaN with Sc on 33.3% of the cation sites, as a (0001) film at 0% biaxial strain", "the barrier to uniform reversal by the layered hexagonal structure, in meV per formula unit": {"r²SCAN+rVV10": 128.0, "r²SCAN": 119.8, "PBEsol": 124.9, "LDA": 134.2, "HSE06": 121.6, "methods_agree_on_the_sign": "yes"}, "the barrier on the lowest free path found, in meV per formula unit": {"r²SCAN+rVV10": 5.5, "r²SCAN": 3.8, "PBEsol": 4.8, "LDA": 5.5, "HSE06": 2.3, "methods_agree_on_the_sign": "yes"}, "the polarisation that reverses by the layered hexagonal structure, in μC/cm²": {"r²SCAN+rVV10": 10.2, "r²SCAN": 9.8, "PBEsol": 10.1, "LDA": 10.6, "methods_agree_on_the_sign": "yes"}}, "r²SCAN+rVV10_structure_at_the_top_by_the_layered_hexagonal_structure": {"cell_A": [[9.699, 0.0, 0.0], [0.0, 11.2, 0.0], [0.0, 0.0, 10.111]], "fractional_positions": {"Ga": "0.0034 0.0192 0.9690; 0.1637 0.2530 0.9560; 0.9999 0.1610 0.2373; 0.9903 0.0014 0.4704; 0.1599 0.2514 0.4800; 0.9891 0.1709 0.6982; 0.1575 0.4196 0.7142; 0.0014 0.6761 0.2035; 0.1642 0.9224 0.2342; 0.9889 0.4994 0.4635; 0.9968 0.6675 0.7375; 0.1618 0.9212 0.7088; 0.3310 0.1644 0.2133; 0.4970 0.4021 0.2240; 0.5082 0.2456 0.4818; 0.3358 0.4958 0.9706; 0.5022 0.7375 0.9729; 0.5023 0.9202 0.2197; 0.5081 0.7491 0.4654; 0.5071 0.9130 0.7154; 0.8360 0.2520 0.9820; 0.6655 0.1610 0.1970; 0.6734 0.9975 0.4705; 0.8252 0.2472 0.4539; 0.6746 0.1646 0.7393; 0.8366 0.4164 0.7208; 0.6632 0.4985 0.9829; 0.8367 0.9232 0.1992; 0.6700 0.4989 0.4574; 0.8305 0.7510 0.4679; 0.6796 0.6705 0.7205; 0.8393 0.9214 0.7385", "Sc": "0.1634 0.4100 0.2266; 0.0013 0.4951 0.9748; 0.1706 0.7586 0.9679; 0.1566 0.7506 0.4726; 0.3325 0.9986 0.9684; 0.4986 0.2552 0.9597; 0.3393 0.0039 0.4686; 0.3285 0.1687 0.7184; 0.5117 0.4195 0.7137; 0.3354 0.6630 0.2271; 0.3342 0.4902 0.4719; 0.3369 0.6677 0.7139; 0.6644 0.9961 0.9647; 0.8305 0.4125 0.2200; 0.8332 0.7546 0.9706; 0.6695 0.6675 0.2218", "N": "0.9981 0.0002 0.2291; 0.1659 0.2335 0.2313; 0.9928 0.1672 0.4745; 0.1467 0.4136 0.4464; 0.0000 0.0065 0.7107; 0.1485 0.2584 0.7054; 0.9993 0.1797 0.9615; 0.1813 0.4103 0.9952; 0.9976 0.5145 0.1972; 0.1629 0.7579 0.2240; 0.9833 0.6590 0.4856; 0.1574 0.9265 0.4609; 0.9978 0.5006 0.7421; 0.1578 0.7566 0.7167; 0.0048 0.6674 0.9563; 0.1544 0.9295 0.9825; 0.3362 0.0010 0.2252; 0.4967 0.2412 0.1984; 0.3342 0.1813 0.4930; 0.5178 0.4076 0.4959; 0.3355 0.9884 0.7128; 0.5118 0.2438 0.7425; 0.3215 0.1703 0.9391; 0.5011 0.4291 0.9413; 0.3433 0.4876 0.2515; 0.4989 0.7607 0.2293; 0.3405 0.6705 0.4710; 0.5143 0.9128 0.4772; 0.3218 0.4925 0.6914; 0.5173 0.7487 0.7092; 0.3388 0.6568 0.9698; 0.4958 0.8968 0.9585; 0.6666 0.9969 0.1996; 0.8322 0.2347 0.2274; 0.6646 0.1593 0.4589; 0.8315 0.4123 0.4481; 0.6703 0.0002 0.7360; 0.8277 0.2545 0.7088; 0.6762 0.1703 0.9775; 0.8208 0.4126 0.9931; 0.6503 0.4903 0.2281; 0.8424 0.7611 0.1979; 0.6715 0.6644 0.4468; 0.8323 0.9130 0.4751; 0.6871 0.5109 0.7121; 0.8363 0.7568 0.7413; 0.6630 0.6590 0.9955; 0.8489 0.9303 0.9632"}}, "run_times": ["one route's r²SCAN+rVV10 relaxations and elastic bands in our DFT code, with starts and steps from PET-MAD (96 atoms): 834 s on 8 vCPUs (AMD EPYC).", "a search for paths with PET-MAD, and its r²SCAN+rVV10 saddles in our DFT code, 2 runs (96 atoms): 4,565 to 7,884 s each on 8 vCPUs (AMD EPYC, Intel Xeon).", "r²SCAN+rVV10 single points in our DFT code, with a search for lower electronic states and Bader charges (96 atoms): 755 s on 8 vCPUs (Intel Xeon).", "the phases, bands and saddle relaxed again in r²SCAN, in our DFT code, with steps from PET-MAD (96 atoms): 610 s on 8 vCPUs (AMD EPYC).", "r²SCAN single points in our DFT code, with a search for lower electronic states (96 atoms): 262 s on 8 vCPUs (AMD EPYC).", "the phases, bands and saddle relaxed again in PBEsol, in our DFT code, with steps from PET-MAD (96 atoms): 402 s on 8 vCPUs (AMD EPYC).", "PBEsol single points in our DFT code, with a search for lower electronic states (96 atoms): 67 s on 8 vCPUs (AMD EPYC).", "the phases, bands and saddle relaxed again in LDA, in our DFT code, with steps from PET-MAD (96 atoms): 509 s on 8 vCPUs (Intel Xeon).", "LDA single points in our DFT code, with a search for lower electronic states (96 atoms): 79 s on 8 vCPUs (Intel Xeon).", "HSE06 single points in our DFT code, with a search for lower electronic states (96 atoms): 2,681 s on 16 vCPUs (Intel Xeon).", "r²SCAN+rVV10 single points in our DFT code, with a search for lower electronic states and Berry phases (96 atoms): 1,246 s on 8 vCPUs (Intel Xeon).", "r²SCAN single points in our DFT code, with a search for lower electronic states and Berry phases (96 atoms): 490 s on 8 vCPUs (AMD EPYC).", "PBEsol single points in our DFT code, with a search for lower electronic states and Berry phases (96 atoms): 127 s on 8 vCPUs (AMD EPYC).", "LDA single points in our DFT code, with a search for lower electronic states and Berry phases (96 atoms): 129 s on 8 vCPUs (AMD EPYC)."]}